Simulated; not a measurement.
{"subject": "InAs with Sc on 6.25% of the In sites (1.1×10²¹ cm⁻³)", "series": ["Dopants on 6.25% of the In sites of InAs (1.1×10²¹ cm⁻³)", "Sc on In in InAs"], "host": {"name": "InAs", "space_group": "F-43m", "conventional_vectors_ang": {"a": [6.082, 0.0, 0.0], "b": [0.0, 6.082, 0.0], "c": [0.0, 0.0, 6.082]}, "about": "Its lattice was relaxed beforehand in our DFT code, with r²SCAN+rVV10.", "conduction_edge_at": "Γ", "valence_edge_at": "Γ"}, "cell": {"about": "One neutral dopant in a periodic cell with the undoped lattice, so the dopants form an ordered array, all of them substitutional, with no pairs, clusters or compensating defects. It doesn't show whether so much can be dissolved, or how much of it would be active in a real sample. In particular, one neutral dopant can't form a negative DX centre by taking another's electron.", "formula": "In15As16Sc", "nearest_dopants_apart_ang": 10.5, "vectors_ang": [[-6.082, 6.082, 6.082], [6.082, -6.082, 6.082], [6.082, 6.082, -6.082]]}, "structure": {"method": "r²SCAN in VASP 6.6.1 (our patched build), on a k-mesh of 3×3×3, through Γ, with our own optimiser. PBEsol first relaxed 6 starts with no symmetry in a cell of 64 atoms: the dopant on its site, with its neighbours moved out or in, with a bond broken in either of two ways, and shaken. r²SCAN then relaxed the lowest few there, each with the symmetry that it nearly had, and the best once more with no symmetry and a bond stretched. The lowest, and up to three others that might be lower at this concentration, were then relaxed in this cell. A form with less symmetry is taken only if it's lower by about 0.03 eV. In r²SCAN, a dopant whose valence differs from the replaced atom's began with a moment, and unless one is given lost it, or was lower without it. A hybrid's own relaxation, which wasn't run, might trap a carrier that this leaves free.", "site": "In site, beside 4 As", "point_group": "-43m", "keeps_the_site's_symmetry": true, "dopant's_move_ang": 0.0, "bonds_ang": ["As 2.623", "As 2.623", "As 2.623", "As 2.623"], "the_replaced_atom's_bonds_ang": ["As 2.634", "As 2.634", "As 2.634", "As 2.634"], "atoms_near_the_dopant_ang": ["Sc 0.000 0.000 0.000", "As 1.515 -1.515 -1.515", "As -1.515 1.515 -1.515", "As -1.515 -1.515 1.515", "As 1.515 1.515 1.515"]}, "lattice_strain": {"method": "r²SCAN in VASP 6.6.1 (our patched build): the doped cell's stress, less the undoped cell's and corrected for the plane waves' cutoff and the forces left on its atoms, over the host's stiffness. This is the strain that would free the cell, to first order, averaged over the dopant's orientations. It includes the free carriers' own effect. The bands below are at the undoped lattice, and the gap's further change is the undoped host's under this strain, in r²SCAN.", "known_error": "Against measured lattices, for 17 dopants in Si, Ge, diamond, GaAs, GaSb and two oxides, the median error in the strain over the dopants' density was 0.25 Å³, or 9%, with every sign right, which passed our check. In those oxides, Nb's in SrTiO₃ was 1% too large, and Sn's in In₂O₃ 37% too small. It has no layered host.", "mean_linear_strain_percent": 0.008, "linear_strain_over_the_dopants'_density_ang3": 0.07, "gap's_further_change_eV": -0.001}, "bands": {"method": "Each method is a self-consistent run in VASP 6.6.1 (our patched build) on the structure above, with a Gaussian smearing of 0.08 eV and no spin–orbit coupling. Our own script unfolds its orbitals by projecting them on the host's Bloch states. A doped cell's band edge is where most of the weight of the host's edge state has gone, so the dopant's own states may lie in the gap beyond it. Where the dopant splits degenerate states, an edge or valley is the mean of those that fold onto one k-point of the cell. Changes are from the same cell with no dopant, and an edge's own shift is against the mean potential at the cores of the host's atoms beyond the dopant's neighbours. A share on an atom is that of the weight within all the atoms' spheres. Carriers count as free where over half of their orbital (or 35%, if that gives a whole number of them) lies on the host's few states nearest the edge, or nearly all on its nearest dozen, and the edge itself holds some. Two filled orbitals that share one such state evenly count as one. The plane waves reach 330 eV, with the PAW files As_GW, In_d_GW and Sc_sv. The array folds host states near the conduction edge onto each other, and the dopant's self-consistent potential mixes them. The scattering potential is the root-mean-square matrix element between those that first become nearly level, about 1.19 eV from the edge and 1.03 Å⁻¹ apart, times the cell's volume. Where a second band is nearly level at the same wavevector, the mean includes the element with it too, which may be zero by symmetry. In the Born approximation the rate of scattering between them goes as its square. It isn't a mobility, and says nothing of scattering between other states. It's left out where the dopant mixes them strongly with further levels. Levels are from the doped cell's valence edge, and their ranges are over the k-points that were run. The dopant's own are the states with over a quarter of their weight on it, within the energies that were looked at.", "known_error": "For 11 isovalent dopants in tetrahedral hosts and In₂O₃, HSE06's change of gap, with the lattice free, always had the measured sign, and a median error of 0.02 eV, or 18% (15 to 34% in the meta-GGAs). It missed our check on the differences between one host's dopants. In our tests on F in ZnO and Al in Si, a cutoff of 620 eV with finer grids moved the meta-GGAs' change of gap, Fermi level and mass by at most 1%. For Al in 54 atoms of Si, a finer k-mesh moved HSE06's by 3%, 1% and under 1%. The array's shape matters. For 147 dopants in two shapes of cell, scaled to one concentration, r²SCAN's change of gap differed by a median of 0.012 eV (28% of it), and for one in ten by over 0.04 eV, or more than its own size. ", "HSE06, a screened hybrid": {"k_mesh": "2×2×2, shifted off Γ", "spin": "It was run without spin.", "outcome": "It gives no free carriers.", "undoped_gap_eV": 0.377, "gap_change_eV": 0.358, "conduction_edge": {"shift_eV": 0.209, "weight_kept_percent": 93, "on_the_dopant_percent": 1.3}, "valence_edge": {"shift_eV": -0.149, "weight_kept_percent": 90, "on_the_dopant_percent": 5.3}, "gap_between_the_cell's_filled_and_empty_bands_at_the_k_points_run_eV": 0.735, "conduction_band_at_the_level_that_one_electron_for_each_dopant_would_reach": {"slope_over_the_undoped_band's": 0.95, "at_each_pair_of_k_points": [0.84, 1.0, 0.95, 0.95], "with_only_the_seven_nearest_put_down_to_the_array": 0.93, "with_the_array's_own_slowing": 0.83, "weight_kept_percent": 75, "on_the_dopant_percent": 11.0, "mostly_in_its_shell": "d", "on_the_replaced_atom_when_undoped_percent": 3.3}, "scattering_potential_for_electrons_eV_ang3": 96.0, "dopant's_own_levels": [{"shell": "d", "lies": "in the conduction band", "filled_percent": 0, "on_the_dopant_percent": 52}, {"shell": "d", "lies": "in the conduction band", "filled_percent": 0, "on_the_dopant_percent": 48}, {"shell": "d", "lies": "in the conduction band", "filled_percent": 0, "on_the_dopant_percent": 45}], "energies_looked_at_eV": [-1.0, 4.2]}, "r²SCAN, a meta-GGA": {"k_mesh": "6×6×6, shifted off Γ", "spin": "It was run without spin.", "outcome": "It gives no free carriers.", "gap_change_eV": 0.365, "conduction_edge": {"shift_eV": 0.218, "weight_kept_percent": 92, "on_the_dopant_percent": 1.3}, "valence_edge": {"shift_eV": -0.147, "weight_kept_percent": 89, "on_the_dopant_percent": 6.1}, "gap_between_the_cell's_filled_and_empty_bands_at_the_k_points_run_eV": 0.493, "conduction_band_at_the_level_that_one_electron_for_each_dopant_would_reach": {"slope_over_the_undoped_band's": 0.9, "at_each_pair_of_k_points": [0.79, 0.96, 0.9, 0.9], "with_only_the_seven_nearest_put_down_to_the_array": 0.87, "with_the_array's_own_slowing": 0.75, "weight_kept_percent": 66, "on_the_dopant_percent": 15.0, "mostly_in_its_shell": "d", "on_the_replaced_atom_when_undoped_percent": 3.4}, "scattering_potential_for_electrons_eV_ang3": 93.0, "dopant's_own_levels": [{"shell": "d", "lies": "in the conduction band", "mean_eV": 2.12, "range_eV": [1.77, 2.87], "filled_percent": 0, "on_the_dopant_percent": 47}, {"shell": "d", "lies": "in the conduction band", "mean_eV": 3.51, "range_eV": [3.14, 3.81], "filled_percent": 0, "on_the_dopant_percent": 33}], "energies_looked_at_eV": [-1.0, 4.0]}, "TASK, a meta-GGA made for band gaps": {"k_mesh": "6×6×6, shifted off Γ", "spin": "It was run without spin.", "outcome": "It gives no free carriers.", "gap_change_eV": 0.382, "conduction_edge": {"shift_eV": 0.236, "weight_kept_percent": 91, "on_the_dopant_percent": 1.0}, "valence_edge": {"shift_eV": -0.146, "weight_kept_percent": 90, "on_the_dopant_percent": 5.2}, "gap_between_the_cell's_filled_and_empty_bands_at_the_k_points_run_eV": 1.036, "conduction_band_at_the_level_that_one_electron_for_each_dopant_would_reach": {"slope_over_the_undoped_band's": 0.88, "at_each_pair_of_k_points": [0.74, 0.94, 0.88, 0.88], "with_only_the_seven_nearest_put_down_to_the_array": 0.85, "with_the_array's_own_slowing": 0.74, "weight_kept_percent": 66, "on_the_dopant_percent": 17.0, "mostly_in_its_shell": "d", "on_the_replaced_atom_when_undoped_percent": 3.2}, "scattering_potential_for_electrons_eV_ang3": 95.0, "dopant's_own_levels": [{"shell": "d", "lies": "in the conduction band", "mean_eV": 3.0, "range_eV": [2.22, 4.36], "filled_percent": 0, "on_the_dopant_percent": 46}], "energies_looked_at_eV": [-1.1, 4.5]}, "LAK, a meta-GGA made for gaps and bonding": {"k_mesh": "6×6×6, shifted off Γ", "spin": "It was run without spin.", "outcome": "It gives no free carriers.", "gap_change_eV": 0.333, "conduction_edge": {"shift_eV": 0.192, "weight_kept_percent": 93, "on_the_dopant_percent": 1.1}, "valence_edge": {"shift_eV": -0.141, "weight_kept_percent": 90, "on_the_dopant_percent": 5.7}, "gap_between_the_cell's_filled_and_empty_bands_at_the_k_points_run_eV": 0.922, "scattering_potential_for_electrons_eV_ang3": 91.0, "dopant's_own_levels": [{"shell": "d", "lies": "in the conduction band", "range_eV": [1.99], "filled_percent": 0, "on_the_dopant_percent": 47}], "energies_looked_at_eV": [-1.0, 4.4]}}, "run_times": ["PBEsol relaxation of a doped cell in VASP, 6 runs (64 atoms): 217 to 664 s each on 8 vCPUs (AMD EPYC, Intel Xeon).", "r²SCAN relaxation of a doped cell in VASP (64 atoms): 783 s on 16 vCPUs (AMD EPYC).", "r²SCAN relaxation of a doped cell in VASP (64 atoms): 2,139 s on 32 vCPUs (AMD EPYC).", "r²SCAN relaxation of a doped cell in VASP (32 atoms): 548 s on 8 vCPUs (AMD EPYC).", "r²SCAN stress of the doped cell in VASP (32 atoms): 598 s on 16 vCPUs (AMD EPYC).", "r²SCAN stress of the undoped cell in VASP (32 atoms): 982 s on 16 vCPUs (AMD EPYC).", "r²SCAN bands of the doped cell in VASP (32 atoms): 485 s on 16 vCPUs (AMD EPYC).", "r²SCAN bands of the undoped cell in VASP (32 atoms): 866 s on 16 vCPUs (AMD EPYC).", "TASK bands of the doped cell in VASP (32 atoms): 776 s on 16 vCPUs (AMD EPYC).", "TASK bands of the undoped cell in VASP (32 atoms): 828 s on 16 vCPUs (AMD EPYC).", "LAK bands of the doped cell in VASP (32 atoms): 1,024 s on 16 vCPUs (AMD EPYC).", "LAK bands of the undoped cell in VASP (32 atoms): 733 s on 16 vCPUs (AMD EPYC).", "HSE06 bands of the doped cell in VASP (32 atoms): 1,449 s on 32 vCPUs (Intel Xeon).", "HSE06 bands of the undoped cell in VASP (32 atoms): 1,824 s on 32 vCPUs (AMD EPYC)."]}